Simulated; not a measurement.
{"formula": "K2Sm2IrO7", "space_group": "R-3c", "property": "altermagnetism and spin splitting", "method": {"name": "r²SCAN", "program": "our DFT code", "known_error": "Its classing of a given order agreed with a second analysis for all 137 antiferromagnets in our tests, so it is as sure as the calculated order and structure."}, "notes": ["The class leaves out the moments of the 4f electrons that are held in the core, and so holds only while those have no order of their own.", "The values leave out spin–orbit coupling.", "The remaining notes are on the crystal's structure and ground state.", "Sm is calculated as trivalent, with its 4f electrons held in the core, so their moment and levels are left out. Its PAW file is pslibrary's, regenerated with an added f projector that was set by agreement with VASP.", "Sm's empty 4f level may really lie below the conduction band, and narrow the gap.", "The ground state's values with spin–orbit coupling are our DFT code's without it, plus the changes that VASP finds in r²SCAN, since our DFT code can't add it with our PAW files that hold 4f electrons in the core.", "The magnetic orders were compared without spin–orbit coupling, which is strong on Ir, and can change which is lowest.", "r²SCAN can choose the wrong magnetic order, or give one to a crystal that really has none."], "caution": "The crystal's structure or ground state is in some doubt; see the notes after the results.", "values": {"is_altermagnet_without_4f_moments": false, "largest_spin_moment_within_a_sphere_without_4f_moments_μB": 1.16, "best_other_order_less_best_altermagnet_meV_per_magnetic_atom": -14}, "structure": {"cell": {"a": 5.635, "c": 37.738}, "sites": [["K", "12c", 0, 0, 0.0869], ["Sm", "12c", 0, 0, 0.191], ["Ir", "6b", 0, 0, 0], ["O", "6a", 0, 0, 0.25], ["O", "36f", 0.0121, 0.4226, 0.1938]], "relaxed_in": "r²SCAN", "starting_structure": "a calculated one from the Materials Project"}, "ground_state": {"method": "r²SCAN", "program": "our DFT code", "energy_above_hull_meV_per_atom": 0, "magnetic_order_without_4f_moments": "antiferromagnetic"}, "notes_on_the_results": {"notes": ["In the calculated order, spins are opposed in 2/3 of the Ir–Ir pairs at 5.63 Å and in 1/3 at 7.08 Å. The real crystal's pattern can be another.", "It isn't an altermagnet, since a translation takes one spin's atoms to the other's, which makes the two spins' bands the same at every k-point. Of the orders that were searched, the best altermagnet lies 14 meV per Ir higher. That compares the best order of each sort on the structure and k-points of the search's rougher runs, and so leaves out what each gains by relaxing.", "The remaining notes are on the crystal's structure and ground state.", "Without a U, the gap in r²SCAN of a compound with moments on an open d shell can be several times too narrow."]}}